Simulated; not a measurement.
{"formula": "NaGaHfCl6", "space_group": "P-31c", "property": "refractive index and optical absorption", "method": {"name": "r²SCAN+rVV10 by independent particles, moved to HSE06's gap, without excitons, local fields, phonons or spin–orbit coupling", "program": "dft", "known_error": "In our tests on 54 crystals with direct gaps over 1.2 eV, it missed the refractive index measured below the gap by 3% on average, while Abbe numbers were about a quarter too high, and absorption near the edge was often only half the measured."}, "notes": ["The onsets share the error of HSE06's gap. In our tests on 31 oxides and halides of Zn, Cd, Ga, In, Ge, Sn or Sb, HSE06's gap was nearly always narrower than the measured one, by 0.55 eV on average.", "The remaining notes are on the crystal's structure and ground state.", "The gap of a halide in r²SCAN+rVV10 is typically 25 to 35% too narrow, by our tests."], "caution": "Some of these results are doubtful; see the notes after them.", "values": {"refractive_index_at_long_wavelengths": 1.88, "electronic_permittivity": 3.53, "refractive_index_at_589_nm": 1.94, "birefringence_at_long_wavelengths": 0.0, "birefringence_at_589_nm": 0.004, "abbe_number": 19, "onset_of_direct_absorption_at_1_per_μm_eV": 3.95, "onset_above_band_gap_eV": 0.35, "onset_of_direct_absorption_at_10_per_μm_eV": 4.16, "direct_absorption_at_589_nm_per_μm": 0, "efficiency_of_an_ideal_solar_cell_0.5_μm_thick_by_direct_absorption_percent": 0.1}, "structure": {"cell": {"a": 6.826, "c": 12.107}, "sites": [["Na", "2c", "1/3", "2/3", 0.25], ["Ga", "2b", 0, 0, 0], ["Hf", "2d", "2/3", "1/3", 0.25], ["Cl", "12i", 0.0328, 0.3806, 0.6325]], "relaxed_in": "r²SCAN+rVV10", "starting_structure": "a calculated one from the Alexandria database"}, "ground_state": {"method": "r²SCAN+rVV10", "program": "dft", "energy_above_hull_meV_per_atom": 43, "magnetic_order": "none"}, "notes_on_the_results": {"notes": ["Every transition is moved up by 0.70 eV, which makes the least direct gap 3.90 eV, as in HSE06. The band gap in HSE06 is 3.60 eV, and without phonons nothing is absorbed between the two.", "The transition across r²SCAN+rVV10's least direct gap, at Γ, is weak: its Kane energy 2|p|²/m is 0.73 eV, as a mean over polarisations (1.1 across c and 0.00 along c). That is summed over the 2 transitions within about 0.03 eV of the lowest. The first transition at that point whose mean Kane energy is 1 eV or more lies 0.79 eV higher.", "Some polarisation reaches 1 per μm at 3.93 eV, and at 4.07 eV all of them do, a spread of 0.15 eV. By axis, it is first reached at 3.93 eV across c and 4.07 eV along c.", "Up to 11 eV, the mean ε₂, smoothed by 0.1 eV, has peaks of 3.5 at 4.4 eV, 7.4 at 6.0 eV, 3.4 at 7.7 eV and 2.9 at 9.0 eV.", "Spin–orbit coupling, which is left out, narrows the least direct gap by 0.06 eV, and may move the onsets by as much."]}, "run_times": {"this_property": ["HSE06 single point with band energies (18 atoms, 32 k-points, bands at 1 k-point): 32 s on 16 vCPUs (Intel Xeon).", "r²SCAN+rVV10 single point with independent-particle optics (18 atoms, 48 k-points, 188 bands, k·p interpolation between the k-points): 56 s on 4 vCPUs (Intel Xeon).", "r²SCAN+rVV10 single point with independent-particle optics (18 atoms, 48 k-points, 1 k-point for the optics, 48 empty bands): 31 s on 4 vCPUs (Intel Xeon).", "Together these used 14 vCPU-minutes."]}}